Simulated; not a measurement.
{"formula": "HfNbGe2Sb2", "space_group": "P4mm", "property": "plasma frequency and Fermi velocity", "method": {"name": "r²SCAN", "program": "The DFT code and BoltzTraP2 26.3.1", "known_error": "In our tests on 28 metals, its plasma frequencies missed the measured ones by 13% in the median and were mostly too high, most of all in the magnets Fe and FeSn, at 1.7 and 2.6 times the measured."}, "notes": ["BoltzTraP2 interpolated the bands from 168 irreducible k-points. The sums over the Fermi surface are at 300 K, without spin–orbit coupling. The plasma frequency is Drude's, unscreened. All electrons are taken to have one mean free path λ, which isn't calculated. Correlations that make electrons heavier are left out."], "structure": {"cell": {"a": 3.766, "c": 8.42}, "sites": [["Hf", "1a", 0, 0, 0], ["Nb", "1b", 0.5, 0.5, 0.4943], ["Ge", "2c", 0.5, 0, 0.2528], ["Sb", "1a", 0, 0, 0.6312], ["Sb", "1b", 0.5, 0.5, 0.8553]], "relaxed_in": "r²SCAN", "starting_structure": "a calculated one from the Open Quantum Materials Database"}, "values": {"plasma_frequency_eV": 3.14, "rms_fermi_velocity_1e5_m_per_s": 5.26, "resistivity_times_mean_free_path_1e-16_ohm_m2": 27.9, "lowest_plasma_frequency_eV": 1.7, "highest_plasma_frequency_eV": 3.65, "resistivity_times_mean_free_path_along_best_axis_1e-16_ohm_m2": 21.1, "resistivity_times_mean_free_path_along_worst_axis_1e-16_ohm_m2": 78.7}, "ground_state": {"method": "r²SCAN", "program": "dft", "energy_above_hull_meV_per_atom": 1, "magnetic_order": "none"}, "notes_on_the_results": {"notes": ["The plasma frequency is 3.65 eV in the ab plane and 1.70 along c, with a root mean square of 3.14. On their own k-mesh, these sums have 0.27 states per eV and atom at the Fermi level.", "The resistivity times λ is 21.1 × 10⁻¹⁶ Ω m² in the ab plane and 78.7 along c, with a harmonic mean of 27.9."]}, "run_times": {"this_property": ["r²SCAN single point with band energies, 2 runs (6 atoms, 384 k-points): 16 s (bands at 72 k-points) and 18 s (bands at 168 k-points) on 4 vCPUs (AMD EPYC).", "r²SCAN single point with band energies (6 atoms, 384 k-points, bands at 320 k-points): 9 s on 16 vCPUs (AMD EPYC).", "BoltzTraP2, band interpolation and Boltzmann transport, 2 runs (6 atoms, 4 bands): 4 s (168 irreducible k-points) and 5 s (72 irreducible k-points) on 4 vCPUs (AMD EPYC).", "Together these used 5.3 vCPU-minutes."]}}